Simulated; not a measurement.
{"formula": "Si2BAs", "space_group": "I-42d", "property": "phonon spectrum", "method": {"name": "harmonic phonons by finite displacements in r²SCAN", "program": "The DFT code for the forces and phonopy 4.13 for the interpolation, with our own scripts for the force constants and sums", "known_error": "In our tests of r²SCAN on insulators without moments, the highest optical frequency at Γ, without any longitudinal shift, was typically 1.3% from the measured one (91 crystals) and the entropy at 298 K 1.2% (62), with nine in ten within about 6 and 4%, but one soft polar mode was 30% too low."}, "notes": ["The force constants are from frozen waves at 4 distinct wavevectors, on a superlattice that is at least 10 Å across.", "The sums over the modes are given whether or not the crystal survives to each temperature, and leave out anharmonicity and thermal expansion.", "An instability between the calculated wavevectors could be missed, as could a weak one to a uniform strain.", "The Debye temperature is that of a Debye spectrum with the same mean frequency, and can lie far from the usual one, which rests on the sound waves.", "The dispersion's lines are in the reciprocal axes of the conventional cell, and run from Γ up to the wave that doubles the primitive cell. A point with * is interpolated, which is least sure for the lowest branches, and can make a real mode imaginary. Without the LO–TO splitting, its longitudinal modes may be too low at ζ = 0, and any interpolated point is less sure.", "Wavevectors q are in the reciprocal axes of the conventional cell."], "caution": "Some of these results are doubtful; see the notes after them.", "values": {"has_imaginary_modes": false, "highest_frequency_cm-1": 755, "optical_frequencies_at_gamma_cm-1": [159, 159, 199, 255, 270, 270, 345, 345, 367, 367, 381, 383, 389, 395, 473, 625, 625, 690, 711, 711, 752], "frequencies_at_zone_boundary_cm-1": {"q = (1/2, 1/2, 0)": [124, 124, 127, 127, 154, 154, 237, 237, 305, 305, 360, 360, 389, 389, 394, 394, 448, 448, 660, 660, 676, 676, 741, 741], "q = (0, 0, 1)": [130, 130, 138, 138, 159, 159, 227, 227, 285, 285, 361, 361, 363, 363, 398, 398, 463, 463, 651, 651, 680, 680, 749, 749], "q = (1/2, 0, 1/2)": [132, 145, 155, 169, 171, 181, 252, 252, 275, 303, 330, 350, 374, 382, 387, 388, 414, 431, 651, 653, 697, 709, 720, 735]}, "dispersion_cm-1": {"(ζ, 0, 0)": {"ζ = 0": [0, 0, 0, 159, 159, 199, 255, 270, 270, 345, 345, 367, 367, 381, 383, 389, 395, 473, 625, 625, 690, 711, 711, 752], "ζ = 1/4*": [78, 88, 114, 167, 168, 185, 234, 262, 274, 336, 342, 363, 364, 375, 393, 397, 404, 444, 635, 636, 694, 707, 717, 745], "ζ = 1/2*": [131, 140, 152, 169, 182, 183, 239, 253, 273, 323, 325, 345, 371, 382, 384, 390, 419, 429, 650, 657, 697, 703, 721, 737], "ζ = 3/4*": [136, 143, 149, 155, 158, 175, 230, 244, 291, 291, 342, 350, 361, 368, 396, 397, 446, 448, 654, 674, 676, 686, 738, 742], "ζ = 1": [130, 130, 138, 138, 159, 159, 227, 227, 285, 285, 361, 361, 363, 363, 398, 398, 463, 463, 651, 651, 680, 680, 749, 749]}, "(ζ, ζ, 0)": {"ζ = 0": [0, 0, 0, 159, 159, 199, 255, 270, 270, 345, 345, 367, 367, 381, 383, 389, 395, 473, 625, 625, 690, 711, 711, 752], "ζ = 1/8*": [51, 58, 89, 158, 170, 190, 237, 270, 271, 340, 345, 363, 368, 377, 393, 395, 397, 458, 630, 631, 691, 711, 713, 749], "ζ = 1/4*": [95, 115, 145, 156, 161, 180, 219, 253, 269, 334, 346, 368, 370, 373, 400, 401, 418, 432, 639, 644, 691, 707, 719, 744], "ζ = 3/8*": [127, 130, 138, 144, 150, 161, 215, 259, 270, 330, 352, 365, 375, 385, 396, 400, 438, 440, 647, 658, 679, 694, 731, 743], "ζ = 1/2": [124, 124, 127, 127, 154, 154, 237, 237, 305, 305, 360, 360, 389, 389, 394, 394, 448, 448, 660, 660, 676, 676, 741, 741]}, "(0, 0, ζ)": {"ζ = 0": [0, 0, 0, 159, 159, 199, 255, 270, 270, 345, 345, 367, 367, 381, 383, 389, 395, 473, 625, 625, 690, 711, 711, 752], "ζ = 1/4*": [40, 40, 63, 158, 158, 194, 247, 264, 264, 346, 346, 367, 368, 368, 378, 406, 410, 465, 627, 627, 698, 708, 708, 753], "ζ = 1/2*": [78, 78, 117, 154, 154, 182, 237, 249, 249, 349, 349, 349, 370, 370, 381, 418, 435, 454, 634, 634, 699, 699, 717, 755], "ζ = 3/4*": [111, 111, 147, 147, 148, 168, 234, 234, 249, 322, 354, 354, 368, 368, 389, 409, 455, 460, 644, 644, 687, 687, 735, 755], "ζ = 1": [130, 130, 138, 138, 159, 159, 227, 227, 285, 285, 361, 361, 363, 363, 398, 398, 463, 463, 651, 651, 680, 680, 749, 749]}}, "density_of_states": {"bin_width_cm-1": 40, "percent_of_modes": [0, 1, 3, 13, 8, 4, 7, 3, 10, 16, 8, 2, 0, 0, 0, 1, 8, 9, 7]}, "mean_frequency_cm-1": 384, "mean_frequency_by_element_cm-1": {"Si": 356, "B": 619, "As": 206}, "debye_temperature_of_the_mean_frequency_K": 737, "widest_gap_cm-1": 152, "branch_groups": [{"branches": 6, "range_cm-1": [0, 199], "kinetic_energy_percent": {"As": 70, "Si": 27}}, {"branches": 12, "range_cm-1": [210, 473], "kinetic_energy_percent": {"Si": 78, "As": 15}}, {"branches": 6, "range_cm-1": [625, 755], "kinetic_energy_percent": {"B": 83, "Si": 17}}], "zero_point_energy_meV_per_atom": 71.4, "vibrational_free_energy_meV_per_atom": {"50 K": 71, "100 K": 70, "200 K": 63, "298 K": 49, "600 K": -30, "1000 K": -190}, "vibrational_entropy_J_per_K_mol_atoms": {"50 K": 0.7, "100 K": 3.5, "200 K": 10.7, "298 K": 17.3, "600 K": 32.0, "1000 K": 44.1}, "isochoric_heat_capacity_J_per_K_mol_atoms": {"50 K": 2.0, "100 K": 6.8, "200 K": 14.3, "298 K": 18.5, "600 K": 22.9, "1000 K": 24.2}, "isochoric_specific_heat_at_298_K_J_per_g_K": 0.521, "mean_on_site_force_constant_N_per_m": {"Si": 242, "B": 262, "As": 228}, "rms_displacement_along_one_axis_at_298_K_Å": {"Si": 0.067, "B": 0.07, "As": 0.064}, "rms_displacement_along_one_axis_at_0_K_Å": {"Si": 0.045, "B": 0.055, "As": 0.036}, "rms_displacement_by_axis_at_298_K_Å": {"Si": {"c": 0.067, "perpendicular to c": 0.067}, "B": {"c": 0.068, "perpendicular to c": 0.071}, "As": {"c": 0.066, "perpendicular to c": 0.064}}}, "structure": {"cell": {"a": 5.085, "c": 10.043}, "sites": [["Si", "8d", 0.188, 0.25, 0.125], ["B", "4a", 0, 0, 0], ["As", "4b", 0, 0, 0.5]], "relaxed_in": "r²SCAN", "starting_structure": "a calculated one from the Alexandria database"}, "ground_state": {"method": "r²SCAN", "program": "dft", "energy_above_hull_meV_per_atom": 20, "magnetic_order": "none"}, "notes_on_the_results": {"notes": ["With so small a gap the electrons are smeared by 0.15 eV, as a metal's are, which can put some of them across it.", "The band gap in r²SCAN is too small for Born charges, so the LO–TO splitting is left out near Γ, and the top of each band of modes may be too low. So may the highest frequency, and any gap between the bands may be too wide or not be real.", "The zone's boundary is listed only where a wave doubles the cell. The softest mode there has 69% of its kinetic energy on As and 28% on Si. As moves furthest.", "The remaining notes are on the crystal's structure and ground state.", "In r²SCAN, a gap as narrow as this crystal's is often half the real one, or less."]}, "run_times": {"this_property": ["r²SCAN single point (8 atoms, 10×10×10 k-mesh): 24 s on 4 vCPUs (AMD EPYC).", "r²SCAN single point, 30 runs: from 17 s (8 atoms, 10×10×10 k-mesh) to 50 s (16 atoms, 500 k-points) on 16 vCPUs (AMD EPYC), summing to 18 min.", "phonopy, phonon spectrum and thermal properties from given force constants (8 atoms): 2 s on 4 vCPUs (Intel Xeon).", "phonopy, phonon density of states from given force constants (8 atoms): 2 s on 4 vCPUs (Intel Xeon).", "phonopy, phonon dispersion from given force constants (8 atoms): 2 s on 4 vCPUs (Intel Xeon).", "Together these used 4.7 vCPU-hours."]}}